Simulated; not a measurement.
{"series": "RuH(PF3)2*, on the clean faces of conductors", "what_changes": "the face", "about": "These values are gathered from the members' own records, and the series may have further members that aren't given here. A pair of members is compared in the methods that have both. The methods disagree on it if two put it in opposite orders, each by more than any stated margin, and it's otherwise too close to tell if one is within that margin. Signs are counted likewise. A percentage is null where the mean size is within the margin. Agreement between methods doesn't show that they're right.", "quantities": [{"quantity": "the energy of Ru(solid) + 6 HF(g) + 2 PH3(g) → RuH(PF3)2* + 5.5 H2(g), in eV", "methods_and_checks": ["Plane-wave PAW DFT. rev-vdW-DF2 made the structures and vibrations, from starts that learned potentials proposed, and r²SCAN+rVV10, optB88-vdW and RPBE are single points on those structures. optB88-vdW is close kin to rev-vdW-DF2, so their agreement shows little, and RPBE has no dispersion, so it binds large fragments too weakly. A star marks what is adsorbed. Each fragment is alone in its cell on a clean face, where a film that grows is crowded and rough. Energies are electronic, with no zero-point energy unless they say so. Against 9 binding energies of H, O and small molecules on Ru, Rh and Ir, derived from measurements, the mean absolute error was 0.33 eV (29% of the mean size) in rev-vdW-DF2, 0.49 (43%) in r²SCAN+rVV10, 0.33 (29%) in optB88-vdW and 0.29 (25%) in RPBE. In rev-vdW-DF2, all of them were too strong. RPBE's error is mostly that of NH₃ and two alkanes, which it binds too weakly or not at all. In rev-vdW-DF2, 7 differences between them of over 0.2 eV (0.61 on average) were 25% off, and 100% had the right sign. So rev-vdW-DF2 missed our pass mark (0.2 eV and 25%, with differences under 50% off and 85% right in sign). Trends between faces are barely tested. No measured case had a halogen, a precursor or a large ligand, or was on Mo or a compound. In all 26 whole reactions that were checked against tabulated enthalpies (of metal halides, carbonyls and RuO₄), all four methods put the way from the gaseous precursor to the film too far uphill, by a mean 1.6 to 1.9 eV a molecule (47% to 57% of the mean size). Their spread doesn't show this error, and how it's shared among the steps is unknown."], "members": [{"member": "CsCl-type RuSi(110)", "rev-vdW-DF2": -4.98, "r²SCAN+rVV10": -5.77, "optB88-vdW": -5.29, "RPBE": -3.19}, {"member": "Ru(0001)", "note": "It has a ligand that touches its Ru only by another atom than the usual P, which is 3.49 Å away. It is 0.12 eV higher in rev-vdW-DF2 in the lowest pose found with no bond past the usual limit. In DFT 1 of its 7 starts didn't stay whole, and the lowest of those became RuH(PF3)* + PF3*, so this minimum may be a high and short-lived one, whose energy is no guide to how strongly the face binds it.", "rev-vdW-DF2": -4.98, "r²SCAN+rVV10": -5.87, "optB88-vdW": -5.29, "RPBE": -2.97}, {"member": "RuAl(100)", "rev-vdW-DF2": -6.0, "r²SCAN+rVV10": -6.45, "optB88-vdW": -6.39, "RPBE": -4.51}, {"member": "RuAl(110)", "note": "In DFT 3 of its 6 starts didn't stay whole, and the lowest of those became Ru(PF3)* + PF3* + H*, so this minimum may be a high and short-lived one, whose energy is no guide to how strongly the face binds it.", "rev-vdW-DF2": -4.94, "r²SCAN+rVV10": -5.81, "optB88-vdW": -5.24, "RPBE": -3.1}], "agreement": {"margin": 0.05, "all methods but RPBE": {"on_each_member's_sign": {"agree": 4, "disagree": 0}, "on_each_pair's_order": {"agree": 3, "disagree": 0, "too_close_to_tell": 3}}, "all methods": {"on_each_member's_sign": {"agree": 4, "disagree": 0}, "on_each_pair's_order": {"agree": 3, "disagree": 2, "too_close_to_tell": 1}}, "r²SCAN+rVV10 against rev-vdW-DF2": {"on_each_member's_sign": {"agree": 4, "disagree": 0}, "on_each_pair's_order": {"agree": 3, "disagree": 0, "too_close_to_tell": 3}, "mean_difference": -0.75, "mean_absolute_difference_as_percent_of_the_mean_size": 14.4, "mean_absolute_difference_in_changes_between_members_as_percent_of_their_mean_size": 44.0}, "optB88-vdW against rev-vdW-DF2": {"on_each_member's_sign": {"agree": 4, "disagree": 0}, "on_each_pair's_order": {"agree": 3, "disagree": 0, "too_close_to_tell": 3}, "mean_difference": -0.327, "mean_absolute_difference_as_percent_of_the_mean_size": 6.3, "mean_absolute_difference_in_changes_between_members_as_percent_of_their_mean_size": 8.5}, "RPBE against rev-vdW-DF2": {"on_each_member's_sign": {"agree": 4, "disagree": 0}, "on_each_pair's_order": {"agree": 3, "disagree": 0, "too_close_to_tell": 3}, "mean_difference": 1.78, "mean_absolute_difference_as_percent_of_the_mean_size": 34.1, "mean_absolute_difference_in_changes_between_members_as_percent_of_their_mean_size": 50.6}}}]}